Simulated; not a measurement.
{"title": "Selective deposition: the packing of a layer of SiMe₂(nBu)(NMe₂) [butyl(dimethylamino)dimethylsilane] on methylated amorphous SiO₂ (a model of SiOCH), with 2.8 Si–CH₃ and 1.4 OH per nm²", "series": [{"series": "Selective deposition: a layer of SiMe₂(nBu)(NMe₂) [butyl(dimethylamino)dimethylsilane] on each surface", "what_changes": "the surface"}, {"series": "Selective deposition: a layer of each inhibitor on methylated amorphous SiO₂ (a model of SiOCH), with 2.8 Si–CH₃ and 1.4 OH per nm²", "what_changes": "the inhibitor"}], "layer": "a layer of SiC₆H₁₅ from SiMe₂(nBu)(NMe₂), held by Si–O bonds, in place of some of the face's H", "equation": "SiMe₂(nBu)(NMe₂) + H* → SiC₆H₁₅* + C₂H₇N", "notation": "A star marks what is bound to the surface.", "method": {"slab": "The slab was cut from a glass that the learned potential PET-MAD-S 1.6 quenched from the melt, and that r²SCAN+rVV10 relaxed to zero stress. Its lower part is held, and the cut bonds there are capped with H or OH. That potential chose which silanols to condense, and CH₃ then took the place of four of the six OH that were left. One OH lies in the open, and the other is sheltered, on a Si that also bears a CH₃. r²SCAN+rVV10 relaxed that, and found none of a learned potential's annealed forms lower. For this record DFT relaxed all but the 34 held atoms of the slab's 109 (Si₂₉C₄H₂₀O₅₆), in a periodic cell of 12.05 by 12.04 Å at 91° (1.45 nm²) that is 32.5 Å high.", "dft": "Plane-wave PAW DFT, with a cutoff of 540 eV (around which the plane waves fade out), the Γ point alone, Gaussian smearing of 0.01 eV and a dipole correction. Each gas is one molecule in a box, at the same cutoff. Structures were converged on r²SCAN+rVV10's own forces, nearly always to 0.04 eV/Å, and to 0.1 unless a doubt says otherwise, by our optimiser, in which a learned potential only chooses the next point. Each energy is then a single point with a search for lower electronic states, magnetic ones included. The values in HSE06-D3(BJ), optB88-vdW, rev-vdW-DF2 and ωB97M-V are such single points on r²SCAN+rVV10's structures, and not those methods' own minima or saddles.", "form": "Its form is the product of a first reaction on the clean face: exchange of its NMe₂ with the face's O–H.", "search": "Molecules were added one at a time, from 187 starts in all, which the potential PET-MAD (PET-MAD-S 1.6, learned from r²SCAN without spin), with D3(BJ) added, relaxed and ranked. In that search each took the lowest site that was left, and the earlier ones kept theirs, though DFT may have preferred other sites at each coverage. The best were also annealed from 450 K with a second learned potential. At each listed coverage DFT took a few steps from the best few of each search, and relaxed the lowest. A lower packing may exist.", "lower_forms": "In r²SCAN+rVV10, a start from the face's shape under a tert-butyl inhibitor found the cell with 2 molecules 0.41 eV lower. DFT relaxed each such form, in which molecules or protons have moved, and perhaps some of the face's own atoms and bonds. The energies below are the lowest forms', but the structures, their other properties and the run times are the first search's."}, "known_errors": ["This method's transition states missed our check against measurements: r²SCAN+rVV10 put 18 of 19, mostly of small molecules on silicon and metals, lower against the gas than experiments do, and was off by 0.38 eV on average (76% of their mean size, or 3.7 decades in a rate at 250 °C), and rev-vdW-DF2 by 0.30 eV (59%). A second check judged r²SCAN+rVV10's mean errors by pass marks that we fixed beforehand. Its measurements are mostly of small molecules, and its desorptions mostly of weakly bound ones, near 200 K. The 55 free-energy barriers to desorption from metals were 22% off, mostly too high, which passes, but is no better than guessing one value for all (rev-vdW-DF2 was 30% off, mostly too low, and misses). Without Au and Ag r²SCAN+rVV10's error is 32%, which would miss. The 31 on bare oxides and graphite were 18% off, which passes (rev-vdW-DF2 was 29% off, and misses). The 20 prefactors of desorption were 1.5 decades off, mostly too high, which only just passes, but is no better than guessing one value for all. The 16 free-energy barriers to a first reaction on metals were 26% off, mostly too low, which misses (rev-vdW-DF2 was 26% off, mostly too low, and misses). The 14 free-energy barriers to a layer's decomposition on metals were 51% off, mostly too high, which misses, and is no better than guessing one value for all (rev-vdW-DF2 was 50% off, and misses). The worst was four times too high, in a perfect layer that left its fragments no free site, and 3 more layers gave no value. The 10 chances that a precursor reacts at a collision were 4.2 decades off, too high in 8, which misses, and is no better than guessing one value for all (rev-vdW-DF2 was 4.0 decades off, too high in 8, and misses). About half of those references are our estimates from the dose that saturates a face, whereas the calculation is for its best site. The 12 chances that H₂ or CH₄ reacts at a collision with a metal were 1.6 decades off, too high in 12, which passes (rev-vdW-DF2 was 1.0 decades off, too high in 10, and passes). The 43 full layers' densities were 27% off, which misses. On metals the outcome was right for 42 of 43 molecules that react on heating, and 18 of 27 that leave whole, which misses. Another 5 of its slowest cases hadn't ended. No rate was checked for a precursor of Mo, Ru or Hf, on a native oxide, or for any precursor on a layer.", "Of 30 random early layers that were searched again, twice as hard and from another seed, 28 (nine on conductors) were compared in r²SCAN+rVV10, as the other two had since been given another form. The full layer's count changed in 10 (36%), by one molecule in seven and by two in three, so its density is rough. At the same coverage the mean energy of adding moved by 0.05 eV on average (4% of its mean size), either way. The first molecule's moved by over 0.1 eV in five, and by 0.69 eV (32%) at most.", "This is one patch of 1.5 nm² of one glass, whose sites differ from each other and from other patches'. It has strained small rings, and hollows about 5 Å deep. Its methyls are all on top, where a real low-k film also has them inside, and often pores.", "Every molecule takes one form, that of the first on the clean face, and counts only if it lies about as close to the face as that. Later reactions, such as further bonds to the face or cross-links, are left out, as are the barriers to adding each molecule. The cell holds a whole number of molecules, so the density comes in steps of 0.69 per nm². A real layer has disorder and gaps that so small a cell can't show.", "Energies are electronic ones, extrapolated to no smearing, with no zero-point, thermal or entropy terms and no spin–orbit coupling. They hold for this slab and coverage, and the slab's size wasn't varied for this case.", "These are calculated steps on ideal slabs, and no forecast of whether or where a film grows, even where the methods agree. A rule that we built on such steps called 22 of 50 published cases of selective deposition rightly (44%), where always saying “no selectivity” gets 25.", "The SiOCH slab may not be in its lowest form. "], "doubts": ["Some of these results are doubtful; see the notes after them."], "coverages": {"about": "An energy of adding is the equation's, for each molecule that was added since the row before, and is negative where that is favourable. Heights are those of each molecule's top atom above the clean face's four highest heavy atoms. The hidden share and the widest opening (a circle's diameter) are of the molecules' van der Waals spheres, seen from straight above. The spacing is the mean distance to the nearest molecule's foot. Charges are Bader's, for each molecule's largest fragment. All but the energies are r²SCAN+rVV10's.", "in_order": [{"molecules": 0, "per_nm2": 0.0, "protons_on_the_face": {"O–H": 2}, "dipole_e_Å": -0.13, "levels_from_the_vacuum_eV": {"highest_filled": -7.73, "lowest_empty": -1.43}}, {"molecules": 1, "per_nm2": 0.7, "is": "the full layer", "energy_of_adding_eV": {"r²SCAN+rVV10": -1.28, "rev-vdW-DF2": -1.19, "optB88-vdW": -1.47, "HSE06-D3(BJ)": -1.42, "ωB97M-V": -1.35}, "bonds_to_the_face": {"Si–O": {"for_each_molecule": 1.0, "mean_Å": 1.65}}, "heights_Å": [3.4], "spacing_Å": 12.0, "hidden_share": 0.32, "widest_opening_Å": 7.3, "charge_e": 0.88, "protons_on_the_face": {"O–H": 1}, "dipole_e_Å": 0.0, "levels_from_the_vacuum_eV": {"highest_filled": -6.58, "lowest_empty": -1.23}}, {"molecules": 2, "per_nm2": 1.4, "is": "one more than the full layer", "bonds_to_the_face": {"Si–O": {"for_each_molecule": 1.0, "mean_Å": 1.67}}, "heights_Å": [3.1, 3.9], "spacing_Å": 6.1, "hidden_share": 0.63, "widest_opening_Å": 4.5, "charge_e": 0.86, "dipole_e_Å": 0.19, "levels_from_the_vacuum_eV": {"highest_filled": -6.44, "lowest_empty": -1.01}}]}, "full_layer": {"criterion": "By our own criterion the layer is full once further molecules would each gain over 0.5 eV less than the first, on average. That is the least limit that we use.", "molecules": 1, "per_nm2": 0.7, "count_by_each_method_among_the_listed_coverages": {"r²SCAN+rVV10": 1, "rev-vdW-DF2": 1, "optB88-vdW": 1, "HSE06-D3(BJ)": 1, "ωB97M-V": 1}}, "values": [{"quantity": "the energy of adding the first molecule", "eV": {"r²SCAN+rVV10": -1.28, "rev-vdW-DF2": -1.19, "optB88-vdW": -1.47, "HSE06-D3(BJ)": -1.42, "ωB97M-V": -1.35}, "agreement": "The slab's 5 methods with dispersion agree on the sign, and span 0.28 eV, or 22% of r²SCAN+rVV10's value."}], "structure": {"about": "The full layer as r²SCAN+rVV10 relaxed it, in Å, without the hydrogens on carbon. The vacuum lies along +z.", "cell_in_the_plane": [[12.05, 0.0], [-0.18, 12.04]], "molecules": ["Si 12.05 0.48 17.16; C 11.67 -1.29 17.59; C 11.53 1.63 18.53; C 15.88 3.76 15.30; C 15.56 2.32 15.68; C 14.15 2.16 16.24; C 13.84 0.73 16.70"], "atoms_of_the_face_that_they_are_bonded_to": "O 11.16 0.90 15.83"}, "notes_on_the_results": {"doubts": ["The layer that we call full hides 32% of the face, not counting the face's own groups, and has an opening 7.3 Å wide. One more molecule can be added, and only our criterion on its energy stops the layer there."]}, "run_times": ["search for a layer's packing with the learned potential PET-MAD and D3(BJ), 3 runs (131 to 175 atoms): 2 to 556 s each on 32 vCPUs (AMD EPYC).", "r²SCAN+rVV10 relaxation, with the learned potential PET-MAD choosing the steps, 2 runs (109 atoms): 19 to 74 s each on 16 vCPUs (AMD EPYC).", "r²SCAN+rVV10 single point, with a search for lower electronic states, 4 runs (109 to 151 atoms): 48 to 164 s each on 16 vCPUs (AMD EPYC, Intel Xeon).", "anneals by molecular dynamics, and relaxations with a learned potential, and not DFT, 2 runs (130 to 151 atoms): 67 to 168 s each on one shared H100.", "r²SCAN+rVV10 start of a relaxation, with the learned potential PET-MAD choosing the steps, 10 runs (130 to 151 atoms): 44 to 119 s each on 16 vCPUs (AMD EPYC, Intel Xeon).", "r²SCAN+rVV10 relaxation of a molecule in the DFT code, with the learned potential PET-MAD choosing the steps (31 atoms): 53 s on 16 vCPUs (Intel Xeon).", "r²SCAN+rVV10 single point of a molecule in the DFT code, with a search for lower electronic states (31 atoms): 72 s on 16 vCPUs (Intel Xeon).", "r²SCAN+rVV10 relaxation of a molecule in the DFT code, with the learned potential PET-MAD choosing the steps (10 atoms): 32 s on 8 vCPUs (Intel Xeon).", "r²SCAN+rVV10 single point of a molecule in the DFT code, with a search for lower electronic states (10 atoms): 77 s on 8 vCPUs (Intel Xeon).", "rev-vdW-DF2 single point, with a search for lower electronic states, 4 runs (109 to 151 atoms): 38 to 125 s each on 16 vCPUs (AMD EPYC, Intel Xeon).", "optB88-vdW single point, with a search for lower electronic states, 4 runs (109 to 151 atoms): 43 to 104 s each on 16 vCPUs (AMD EPYC, Intel Xeon).", "HSE06-D3(BJ) single point, with a search for lower electronic states (109 atoms): 18 s on one H200.", "ωB97M-V single point, with a search for lower electronic states (109 atoms): 25 s on one H200.", "HSE06-D3(BJ) single point, with a search for lower electronic states, 3 runs (109 to 151 atoms): 208 to 464 s each on 16 vCPUs (Intel Xeon).", "ωB97M-V single point, with a search for lower electronic states, 3 runs (109 to 151 atoms): 567 to 649 s each on 16 vCPUs (AMD EPYC, Intel Xeon).", "rev-vdW-DF2 single point of a molecule in the DFT code, with a search for lower electronic states (31 atoms): 68 s on 16 vCPUs (Intel Xeon).", "optB88-vdW single point of a molecule in the DFT code, with a search for lower electronic states (31 atoms): 26 s on 16 vCPUs (AMD EPYC).", "HSE06-D3(BJ) single point of a molecule in the DFT code, with a search for lower electronic states (31 atoms): 46 s on 16 vCPUs (AMD EPYC).", "ωB97M-V single point of a molecule in the DFT code, with a search for lower electronic states (31 atoms): 77 s on 16 vCPUs (AMD EPYC).", "rev-vdW-DF2 single point of a molecule in the DFT code, with a search for lower electronic states (10 atoms): 20 s on 8 vCPUs (Intel Xeon).", "optB88-vdW single point of a molecule in the DFT code, with a search for lower electronic states (10 atoms): 23 s on 8 vCPUs (Intel Xeon).", "HSE06-D3(BJ) single point of a molecule in the DFT code, with a search for lower electronic states (10 atoms): 31 s on 8 vCPUs (Intel Xeon).", "ωB97M-V single point of a molecule in the DFT code, with a search for lower electronic states (10 atoms): 74 s on 8 vCPUs (Intel Xeon)."]}